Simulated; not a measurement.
{"formula": "C18H30Ni2O24Zn", "space_group": "C2", "property": "band gap", "method": {"name": "HSE06, without phonons or spin–orbit coupling", "program": "dft", "known_error": "In our tests on 44 magnetic insulators of 3d metals, HSE06 missed the measured gap, mostly an edge of absorption, by 0.7 eV on average, and was usually too wide."}, "notes": ["The least direct gap is taken within one spin.", "HSE06's band edges were sought on its k-mesh, at points where the ground state's bands lie at or near their edges, and where its own levels pointed to a narrower gap. So a place that symmetry doesn't fix is usually taken from those bands, and is only rough.", "Excitations within a partly filled d shell can absorb light far below this gap.", "Coordinates of k are in the reciprocal axes of the conventional cell.", "The remaining notes are on the crystal's structure and ground state.", "r²SCAN+U+rVV10 can choose the wrong magnetic order, or give one to a crystal that really has none."], "caution": "The crystal's structure or ground state is in some doubt; see the notes after the results.", "structure": {"cell": {"a": 16.871, "b": 12.98, "c": 6.383, "beta": 111}, "sites": [["Zn", "2a", 0, 0.0029, 0], ["Ni", "4c", 0.2418, 0.2128, 0.7662], ["H", "2a", 0, 0.605, 0], ["H", "2b", 0, 0.3379, 0.5], ["H", "4c", 0.0623, 0.9304, 0.6845], ["H", "4c", 0.0775, 0.8754, 0.339], ["H", "4c", 0.0923, 0.0447, 0.7013], ["H", "4c", 0.1183, 0.8678, 0.1484], ["H", "4c", 0.1323, 0.319, 0.2002], ["H", "4c", 0.1332, 0.6226, 0.6983], ["H", "4c", 0.1271, 0.1274, 0.4101], ["H", "4c", 0.1463, 0.7956, 0.863], ["H", "4c", 0.1698, 0.155, 0.0617], ["H", "4c", 0.1981, 0.05, 0.5644], ["H", "4c", 0.2134, 0.8772, 0.0313], ["H", "4c", 0.1845, 0.7641, 0.5301], ["H", "4c", 0.2446, 0.0784, 0.0785], ["H", "4c", 0.2475, 0.3505, 0.4502], ["C", "2a", 0, 0.1953, 0], ["C", "2a", 0, 0.3083, 0], ["C", "2a", 0, 0.5216, 0], ["C", "2b", 0, 0.4211, 0.5], ["C", "2b", 0, 0.635, 0.5], ["C", "2b", 0, 0.7496, 0.5], ["C", "4c", 0.0747, 0.3615, 0.1133], ["C", "4c", 0.0747, 0.4739, 0.6132], ["C", "4c", 0.075, 0.581, 0.6112], ["C", "4c", 0.0752, 0.4684, 0.1119], ["C", "4c", 0.1523, 0.4122, 0.7355], ["C", "4c", 0.1568, 0.5249, 0.2264], ["O", "4c", 0.063, 0.9948, 0.7639], ["O", "4c", 0.067, 0.1452, 0.1089], ["O", "4c", 0.0705, 0.7975, 0.5681], ["O", "4c", 0.0871, 0.913, 0.218], ["O", "4c", 0.1468, 0.3162, 0.703], ["O", "4c", 0.1573, 0.6194, 0.1804], ["O", "4c", 0.1567, 0.1058, 0.565], ["O", "4c", 0.1745, 0.8156, 0.0192], ["O", "4c", 0.2177, 0.458, 0.866], ["O", "4c", 0.2197, 0.476, 0.3591], ["O", "4c", 0.2244, 0.1499, 0.0429], ["O", "4c", 0.2372, 0.7781, 0.5072]], "relaxed_in": "r²SCAN+U+rVV10 (U = 2.4 eV on Ni)", "starting_structure": "a measured one from the Crystallography Open Database"}, "values": {"band_gap_eV": 4.5, "gap_type": "indirect, but nearly direct", "valence_top_at": "near k = (1, 0, −0.33)", "conduction_bottom_at": "zone-boundary point k = (0.5, 0.5, 0)", "least_direct_gap_eV": 4.52, "least_direct_gap_at": "near k = (0.13, 0, 0.2)", "sizes_of_the_largest_moments_within_atomic_spheres_μB": {"Ni": 1.74}}, "ground_state": {"method": "r²SCAN+U+rVV10", "program": "dft", "energy_above_hull_meV_per_atom": 85, "band_gap_eV": 3.37, "magnetic_order": "ferromagnetic", "kind_of_order_is_decided_in_this_method": false}, "notes_on_the_results": {"notes": ["Both edges belong to the minority spin.", "The remaining notes are on the crystal's structure and ground state.", "The magnetic order is undecided, since the lowest states are too close to rank with confidence."]}, "run_times": {"this_property": ["HSE06 single point with band energies (75 atoms, 12 k-points, bands at 5 k-points, spin-polarised): 2.5 min on 32 vCPUs (Intel Xeon)."]}}